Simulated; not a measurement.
{"film": "amorphous In–Zn oxide (In:Zn = 1:1)", "defect": "one added H", "method": "Plane-wave PAW DFT in VASP 6.6.1, with the potentials In_d, Ga_d_GW, Zn, O and H, at 450 eV, in a periodic amorphous cell of about 72 metal atoms, made self-consistent at the one k-point (¼, ¼, ¼). Each run begins with a rough one in PBEsol, which in a charged cell gives a BRMIX warning, as it starts from neutral atoms. Every run is a single point at a structure that r²SCAN relaxed in our DFT code, in a cell that a learned potential had quenched. A defect's structure is a minimum from a search about one site. It needn't be the lowest there, nor its charge the stable one. The cell has one defect for about 100 O, and a uniform background cancels any charge. Its O are matched to the perfect film's by the least movement, which also names any vacant site, and a distance from the defect is from the nearest of that site and its H. r²SCAN and LAK are meta-GGAs, and HSE06 is a screened hybrid. A quadrupole coupling, as NMR sees it, is C_Q = eQV_zz/h, where V_zz is the largest principal value in size of the electric field gradient at the nucleus, with the atoms at rest and no spin. η is that tensor's asymmetry, from 0 to 1, and near 1 the sign of C_Q means little. Q is 2.85783 for ²H, −25.58 for ¹⁷O, 772 for ¹¹⁵In, 107 for ⁷¹Ga and 122 for ⁶⁷Zn, in mb (Pyykkö, Mol. Phys. 116, 1328, 2018), the last good to 8%. The cores are frozen, so their polarisation is left out. The atoms described are any H, any hydroxyl's O, the nearest metal to any H on metal and, where electrons are trapped, the nearby metal or pair of metals whose spheres gain most s electrons in r²SCAN. Beside an H, those must also match the metals that hold the electrons in our DFT code. If that leaves no O or no metal, the most changed one is added, which is that within 4 Å whose 1s level the defect moves most, up or down. In, Ga and Zn count as bonded to O within 2.65, 2.35 and 2.5 Å, and to H within 2.45, 2.2 and 2.25, and H to O within 1.3.", "film's_making": "The film is modelled by 7 cubic, periodic and stoichiometric cells of 162 atoms, with no surface and no hydrogen of their own. A learned potential cooled each from a melt, at 10 K/ps from 1,900 to 700 K, at no pressure. 5 more of this film's cells were dropped for beginning to crystallise. r²SCAN relaxed the cells to zero pressure, though a cube keeps a shear stress of about 1 GPa, and aged them: it put a vacancy (neutral, and +2) or a proton at each O, or a hydride beside each metal atom, relaxed, undid that and relaxed again, and kept any form that was over 0.04 eV lower with no O–O or metal–metal bond. A wider search can still find lower ones. A sputtered or ALD film isn't made so, and its structure may differ.", "known_errors": "Against PySCF's r²SCAN with all electrons in 11 small molecules, the gradients at In, Ga and Zn were on average 10 to 12% too small with the usual potentials, and 2 to 4% with semicore ones, which free the next s and p shells. With either they were about 4% too small at O, and 3% too large at H. In four cells of amorphous InGaZnO₄, semicore potentials raised In's by 10%, Ga's by 9% and Zn's by 4%. No value here is corrected for that. In five defects' cells with the usual potentials, a cutoff of 600 eV or four k-points moved an element's in r²SCAN by under 1% on average. No larger cell was tried, and no second code has repeated a film.", "lab_check": "Against seven measured couplings of Zn, Ga and O in crystalline oxides and hydroxides, r²SCAN's median miss was 20%, which misses our bar of 15%, LAK's 20% and HSE06's 18%. r²SCAN's were 20 to 26% too small at three Ga, 43% at the one Zn, and up to 17% too large at three O. With semicore potentials, which we tried afterwards, its median miss was 18%. We found none at In or H, or in a film.", "series": "Quadrupole couplings: added H atoms in amorphous In–Zn oxide (In:Zn = 1:1)", "cell": {"name": "cell 4, site 161", "atoms_with_no_defect": "In36 Zn36 O90", "side_Å": 12.76, "film's_density_g/cm³": 6.32}, "charge": "+1", "hydrogen_is": "a hydroxyl", "atoms_within_4_Å_of_the_defect_or_described_below,_by_their_numbers_in_this_cell,_xyz_in_Å": "H 162: 0.00 0.00 0.00; O 161: -0.80 0.49 -0.40; O 99: 0.99 -1.02 0.46; Zn 53: -1.95 -0.04 1.10; Zn 64: 0.11 2.23 -0.92; Zn 45: -1.00 -0.34 -2.28; In 33: -0.34 -2.54 -0.28; In 35: 2.29 -0.67 -1.22; O 110: 0.54 -1.58 -2.17; O 74: -0.86 -0.40 2.71; O 147: 1.92 1.48 -1.65; In 14: 1.26 -1.11 2.46; O 150: -2.12 -2.08 0.92; O 137: -0.63 1.47 -3.02; O 72: 1.27 3.22 0.33; O 96: -3.17 1.39 1.39; O 158: -1.51 3.33 -1.00; O 120: -2.85 -0.98 -2.35", "about_this_form": ["The film doesn't go back once this defect is undone, so its changes include a lasting rearrangement."], "nuclei": [{"nucleus": "²H of atom 162", "is": "a hydroxyl's H", "neighbours_(and_how_many_O_each_metal_has)": "nearest O at 1.017 and 1.50 Å; its O has Zn at 1.96 Å (4 O), Zn at 2.03 Å (5 O), Zn at 2.07 Å (5 O)", "C_Q_MHz": {"r²SCAN": 0.15, "LAK": 0.145, "HSE06": 0.151}, "η": {"r²SCAN": 0.05, "LAK": 0.06, "HSE06": 0.05}}, {"nucleus": "¹⁷O of atom 161", "is": "a hydroxyl's O", "neighbours_(and_how_many_O_each_metal_has)": "Zn at 1.96 Å (4 O), Zn at 2.03 Å (5 O), Zn at 2.07 Å (5 O); H at 1.017 Å", "from_the_defect_Å": 1.02, "in_the_perfect_film": "Zn at 1.92 Å (4 O), Zn at 1.96 Å (4 O), Zn at 2.04 Å (5 O), In at 2.21 Å (5 O)", "moved_from_there_Å": 0.6, "in_the_perfect_film_in_r²SCAN": {"C_Q_MHz": 2.73, "η": 0.19}, "C_Q_MHz": {"r²SCAN": -2.71, "LAK": -3.09, "HSE06": -2.74}, "η": {"r²SCAN": 0.65, "LAK": 0.49, "HSE06": 0.69}}, {"nucleus": "⁶⁷Zn of atom 64", "is": "the most changed metal within 4 Å", "neighbours": "O at 1.96, 1.97, 2.03, 2.09 and 2.35 Å; nearest metal Zn at 2.95 Å", "from_the_defect_Å": 2.41, "in_the_perfect_film": "O at 1.92, 1.96, 2.04 and 2.09 Å; nearest metal In at 2.93 Å", "moved_from_there_Å": 0.89, "in_the_perfect_film_in_r²SCAN": {"C_Q_MHz": -23.1, "η": 0.53}, "C_Q_MHz": {"r²SCAN": 24.8, "LAK": 25.4, "HSE06": 25.1}, "η": {"r²SCAN": 0.36, "LAK": 0.36, "HSE06": 0.38}}], "other_atoms_within_4_Å": {"columns": "the atom (and its neighbours), its distance from the defect in Å, C_Q in MHz in the perfect film in r²SCAN, the same here in r²SCAN, LAK and HSE06, and η here in r²SCAN", "rows": ["O 99 (In3) 1.50 4.69 3.97 3.68 4.20 0.59", "Zn 53 (4 O) 2.24 23.1 18.2 18.6 18.6 0.65", "Zn 45 (5 O) 2.51 13.0 11.5 11.9 12.1 0.35", "In 33 (5 O) 2.58 -200 -203 -202 -214 0.94", "In 35 (6 O) 2.68 -140 -130 -128 -137 0.95", "O 110 (In3Zn) 2.74 -1.81 2.08 1.90 2.27 0.86", "O 74 (In2Zn2) 2.87 -1.00 1.56 1.50 1.64 0.85", "O 147 (In2Zn2) 2.93 1.87 2.91 2.78 3.06 0.40", "In 14 (5 O) 2.98 -411 -356 -353 -375 0.80", "O 150 (In3Zn) 3.10 2.98 3.05 2.83 3.23 0.46", "O 137 (In2Zn2) 3.42 2.99 -2.28 -2.15 -2.43 0.61", "O 72 (In3Zn) 3.48 3.34 -2.41 -2.24 -2.58 0.81", "O 96 (Zn4) 3.73 -2.55 -2.36 -2.26 -2.43 0.74", "O 158 (In2Zn2, was In3Zn) 3.79 3.46 -1.82 -1.67 -1.94 0.96", "O 120 (InZn3) 3.82 2.97 2.99 2.83 3.07 0.05"]}, "run_times": ["r²SCAN ground state, with core levels and field gradients, in VASP, 2 runs (162 to 163 atoms): 439 to 488 s each on 16 vCPUs (Intel Xeon).", "LAK ground state, with core levels and field gradients, in VASP (163 atoms): 792 s on 16 vCPUs (AMD EPYC).", "HSE06 ground state, with core levels and field gradients, in VASP (163 atoms): 2,158 s on 16 vCPUs (Intel Xeon)."]}